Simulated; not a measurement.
{"formula": "La2O2Se", "space_group": "P-3m1", "property": "point defect", "of": {"defect": "interstitial H"}, "method": {"name": "HSE06 supercell at one k-point, with the atoms held where r²SCAN left them after a search in PBEsol, and corrected for its size", "program": "VASP 6.6.1, with our DFT code for the band gap and the permittivities, and pydefect 0.10.1 for the correction", "known_error": "Hydrogen's levels were 0.09 eV from measured ones on average in eight semiconductors, though in wide gaps it came out deep where a shallow state is also seen."}, "notes": ["Charges from +1 to −1 were calculated, in a supercell of 50 atoms whose images lie 10.1 Å apart. There, at one mean-value k-point, away from Γ, VASP relaxed eleven defect structures with PBEsol, and then, with r²SCAN, the best at each charge that the defect held. A relaxation stops, often at its first step in the second functional, once it is predicted to gain under 4 meV more in the first or 8 meV in the second, and that gain is counted. One that runs out of steps may have up to 50 meV left. The size correction (after Kumagai and Oba) uses a static permittivity of 15.7 to 16.2 by axis.", "Only its likeliest places were calculated, so a lower one may have been missed. Only the nearest neighbours are listed, so longer bonds may be left out.", "The remaining notes are on the crystal's structure and ground state.", "The gap in r²SCAN is typically 20 to 30% too narrow, by our tests."], "caution": "Some of these results are doubtful; see the notes after them.", "structure": {"cell": {"a": 4.093, "c": 7.172}, "sites": [["La", "2d", "1/3", "2/3", 0.2885], ["O", "2d", "1/3", "2/3", 0.6236], ["Se", "1a", 0, 0, 0]], "relaxed_in": "r²SCAN", "starting_structure": "a measured one from the Crystallography Open Database"}, "values": {"host_band_gap_eV": 3.38, "stable_charges": [1, -1], "transition_levels": [{"charges": "+1/-1", "above_valence_band_eV": 1.78, "below_conduction_band_eV": 1.6}]}, "ground_state": {"method": "r²SCAN", "program": "our DFT code", "energy_above_hull_meV_per_atom": 0, "magnetic_order": "none"}, "notes_on_the_results": {"notes": ["VASP then ran HSE06 on four of the defect's structures and on the perfect cell, with the atoms held. Those are the states that were stable in r²SCAN or might become so, and the hybrid hasn't tested any other charge. The valence-band top is the perfect cell's highest level, moved by r²SCAN's step from its k-point to the true top, and the gap of 3.4 eV is HSE06's by our DFT code.", "As the Fermi level rises through the gap, the defect's charge goes from +1 to −1. (+1/−1) lies 1.78 eV above the valence-band top and 1.60 eV below the conduction-band bottom. It takes more than one electron at once (negative U), and there the charge 0 lies 1.20 eV higher.", "Counting from the valence-band top, the study from r²SCAN's energies, in the same gap, has (+1/−1) at 1.63 eV.", "At a charge of +1, it has 1 O at 1.00 Å. At a charge of −1, it has 6 O at 2.58 to 2.70 Å, 6 La at 2.60 to 2.86 Å and 1 Se at 3.39 Å.", "Much of the conduction-band bottom lies on La, whose 4f levels r²SCAN misplaces, so the defect's levels are less sure than usual.", "HSE06 often makes so wide a gap too narrow, by a few tenths of an eV or, in the widest, by over 2 eV, so levels may lie further from one edge or both than is given, and one just inside the true gap may be missed."]}, "run_times": {"this_property": ["Our DFT code, r²SCAN single point (5 atoms, 144 k-points): 4 s on 4 vCPUs (Intel Xeon 6975P-C).", "Our DFT code, HSE06 single point (5 atoms, 144 k-points): 18 s on 16 vCPUs (AMD EPYC).", "Our DFT code, r²SCAN single point with band energies (5 atoms, 196 k-points, bands at 4 k-points): 6 s on 4 vCPUs (Intel Xeon Platinum 8375C).", "Our DFT code, r²SCAN DFPT Γ-point phonons, permittivity and Born charges with their ground state (5 atoms, 196 k-points, further k-points of its own for the field's response): 12 s on 16 vCPUs (AMD EPYC).", "pydefect, finite-size charge corrections, 20 runs: 2 to 4 s each on 4 vCPUs, summing to 51 s.", "Its runs, timed or not, include those on the perfect crystal, and the semilocal search for the defect's structures."]}}